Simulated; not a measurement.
{"formula": "VO2", "space_group": "P4_2/mnm", "property": "lattice thermal conductivity", "of": {"temperature_K": 300}, "method": {"name": "harmonic phonons by finite displacements in r²SCAN+U", "program": "Our DFT code for the forces and phonopy 4.13 for the interpolation, with our own scripts for the force constants and sums", "known_error": "In our tests of r²SCAN, 11 of 136 crystals with a measured structure had an imaginary mode, and in 7 crystals whose lowest mode was at 20i to 73i cm⁻¹, VASP's lay within 9 cm⁻¹ of it."}, "notes": ["The remaining notes are on the crystal's structure and ground state.", "A measured crystal that otherwise matches it is reported with a distortion to a lower symmetry, which the calculated one lacks.", "r²SCAN+U can choose the wrong magnetic order, or give one to a crystal that really has none.", "A U can give moments to a compound with one d electron that really has none, as it does the metal SrVO₃, and VO₂, whose ions really pair."], "caution": "Some of these results are doubtful; see the notes after them.", "values": {"conductivity_W_per_m_K": null}, "structure": {"cell": {"a": 4.44, "c": 2.991}, "sites": [["V", "2a", 0, 0, 0], ["O", "4f", 0.2982, 0.2982, 0]], "relaxed_in": "r²SCAN+U (U = 1 eV on V)", "starting_structure": "a calculated one from the Materials Project"}, "ground_state": {"method": "r²SCAN+U", "program": "our DFT code", "energy_above_hull_meV_per_atom": 0, "magnetic_order": "ferromagnetic"}, "notes_on_the_results": {"notes": ["No conductivity was calculated, since the Boltzmann equation needs every phonon to be real.", "There are imaginary modes at 4 of the 7 wavevectors that were calculated. The lowest calculated mode is 177i cm⁻¹ at Γ. It has 61% of its kinetic energy on O and 39% on V, and moves the atoms mostly perpendicular to c. O moves furthest. So the crystal would distort at 0 K, unless zero-point motion prevents it. Heat can make such a structure stable, which harmonic phonons can't show."]}, "run_times": {"this_property": ["Our DFT code, r²SCAN+U single point (6 atoms, 1,024 k-points, spin-polarised): 41 s on 4 vCPUs (AMD EPYC).", "Our DFT code, r²SCAN+U single point, 22 runs (spin-polarised): from 23 s (6 atoms, 1,024 k-points) to 4.7 min (24 atoms, 256 k-points) on 16 vCPUs, summing to 32 min.", "Our DFT code, PBEsol+U single point, 10 runs (6 atoms, spin-polarised): from 1 s (90 k-points, light settings) to 24 s (144 k-points) on 4 vCPUs (AMD EPYC), summing to 70 s.", "Our DFT code, PBEsol+U search for the lowest filling of the orbitals, 2 runs (6 atoms, 54 k-points, spin-polarised, light settings): 1 to 13 s each on 4 vCPUs (AMD EPYC).", "Our DFT code, PBEsol+U relaxation (6 atoms, 300 k-points, spin-polarised, 6 steps): 13 s on 4 vCPUs (AMD EPYC).", "Our DFT code, PBEsol+U single point with band energies, 2 runs (6 atoms, 648 k-points, spin-polarised): 7 s (bands at 215 k-points) and 12 s (bands at 26 k-points) on 4 vCPUs (AMD EPYC).", "Our DFT code, PBEsol+U DFPT permittivity and Born charges with their ground state (6 atoms, 648 k-points, 2,592-point k-mesh for the field's response in a reduced basis, spin-polarised): 40 s on 16 vCPUs (AMD EPYC).", "phonopy, phonon spectrum and thermal properties from given force constants (6 atoms): 1 s on 4 vCPUs (Intel Xeon).", "phonopy, phonon density of states from given force constants (6 atoms): 1 s on 4 vCPUs (Intel Xeon).", "Together these used 8.8 vCPU-hours."]}}